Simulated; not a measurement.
{"formula": "La4CoBi2", "space_group": "I4/mmm", "property": "magnetic moments under pressure", "method": {"name": "r²SCAN+rVV10, from cells of slightly less and more volume with the shape and atoms relaxed, at 0 K", "program": "dft", "known_error": "In our tests of r²SCAN on three strongly magnetic metals, the net moment's fall with pressure was within 12% of the measured one in two of them, but three times too small in YFe₂, and in 29 crystals whose d ln m/d ln V was 1 or more, another meta-GGA found no magnetic order in half, and typically differed by a factor of two in the rest."}, "notes": ["The values leave out spin–orbit coupling.", "The remaining notes are on the crystal's structure and ground state.", "r²SCAN puts the magnetic metals Cr, Fe and Co too low in energy beside many of their compounds, so one that has been made can seem unstable, most of all where that element is among its competing phases."], "caution": "The crystal's structure or ground state is in some doubt; see the notes after the results.", "values": {"log_moment_slope_with_log_volume": null, "hydrostatic_bulk_modulus_GPa": 55.6}, "structure": {"cell": {"a": 4.974, "c": 17.926}, "sites": [["La", "4c", 0, 0.5, 0], ["La", "4e", 0, 0, 0.1697], ["Co", "2a", 0, 0, 0], ["Bi", "4e", 0, 0, 0.3569]], "relaxed_in": "r²SCAN+rVV10", "starting_structure": "a calculated one from the Open Quantum Materials Database"}, "ground_state": {"method": "r²SCAN+rVV10", "program": "dft", "energy_above_hull_meV_per_atom": 15, "magnetic_order": "ferromagnetic", "kind_of_order_is_decided_in_this_method": false}, "notes_on_the_results": {"notes": ["With 2% less and more volume (steps of 0.02 in ln V), and the shape and atoms relaxed, in the same magnetic order, the pressure changes by +1.16 and −1.06 GPa, which is a bulk modulus of 55.6 GPa. Each 1% of volume changes a by 0.34% and c by 0.33%.", "The moments are too weak for a slope, at 0.048 μB per atom. From the squeezed cell to the stretched one, the integral of the spin density's size is 0.045, 0.048 and 0.050 μB per atom.", "The remaining notes are on the crystal's structure and ground state.", "The magnetic order is undecided, since the lowest states are too close to rank with confidence. DFT often gives a metal weak moments that the real one lacks, so this one's may not be real."]}, "run_times": {"this_property": ["r²SCAN+rVV10 relaxation in a fixed cell, 7 runs (7 atoms, 392 k-points, spin-polarised): from 20 s (2 steps) to 42 s (3 steps) on 16 vCPUs (AMD EPYC), summing to 3.1 min."]}}